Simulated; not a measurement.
{"formula": "CaSbO(AsO4)", "space_group": "P2_12_12_1", "property": "relaxed structure and formation energy", "method": {"name": "r²SCAN", "program": "dft", "known_error": "On oxides and halides in our tests, it missed measured formation enthalpies by 0.07 eV per atom and volumes by 1% on average. Its competing phases and elements may have used any of our builds. Put on one zero, their energies agreed within 0.13 meV per atom in nine of ten, but about one magnetic run in fifty ended in another state."}, "notes": ["A learned potential took the relaxation's first steps, and DFT finished it. No distortion of lower symmetry was looked for, except any that an order of spins or orbitals brings, so the crystal may be unstable against one.", "The values with spin–orbit coupling rest on a further run, with no atom moved. All the others leave it out.", "The hull is built from a list of measured and predicted phases of these elements, in the same method. Most of those were relaxed by a learned potential and then loosely by DFT, which in a few left the potential's cell as it was.", "A label such as O1 counts that element's sites, in the structure's order.", "Our list of phases has no other structure of this formula, so none was compared.", "The relaxed crystal is itself among the listed phases, one from the Materials Project.", "The gap in r²SCAN is typically 20 to 30% too narrow, by our tests."], "values": {"formation_energy_eV_per_atom": -1.917, "energy_above_hull_meV_per_atom": 102, "cohesive_energy_eV_per_atom": 4.63, "band_gap_eV": 3.93, "gap_is_direct": false, "least_direct_gap_eV": 4.14, "density_g_per_cm3": 4.41, "volume_Å3_per_atom": 14.9, "magnetic_order": "none", "formation_energy_with_spin_orbit_eV_per_atom": -1.912, "band_gap_with_spin_orbit_eV": 3.91, "least_direct_gap_with_spin_orbit_eV": 4.1, "dimensions_of_bonding": 3, "is_polar": false, "nearest_neighbours_Å": {"As–O": 1.67, "Sb–O": 1.91, "Ca–O": 2.37}, "neighbours": {"Ca": "6 O at 2.37 to 2.53 Å", "Sb": "5 O at 1.91 to 2.61 Å", "As": "4 O at 1.67 to 1.72 Å [AsO₄ tetrahedron, angles 105 to 114°]", "O1": "1 Sb at 1.91 Å and 2 Ca at 2.37 and 2.43 Å", "O2": "1 As at 1.72 Å and 2 Sb at 2.05 and 2.61 Å", "O3 and O5": "1 As at 1.68 to 1.70 Å, 1 Sb at 2.20 to 2.43 Å and 1 Ca at 2.41 to 2.49 Å", "O4": "1 As at 1.67 Å and 2 Ca at 2.39 and 2.53 Å"}, "shortest_distances_of_other_pairs_Å": {"Ca–Sb": 3.37, "Sb–Sb": 3.75}, "lowest_mixture_of_other_formulas": [{"formula": "Ca3(AsO4)2", "space_group": "R3", "share_of_atoms": 0.406, "formation_energy_eV_per_atom": -2.496, "structure_is_from": "the Materials Project"}, {"formula": "SbAsO3", "space_group": "P2_1/c", "share_of_atoms": 0.312, "formation_energy_eV_per_atom": -1.352, "structure_is_from": "the Materials Project"}, {"formula": "CaSb2O6", "space_group": "P-31m", "share_of_atoms": 0.281, "formation_energy_eV_per_atom": -2.07, "structure_is_from": "the Materials Project"}], "energy_above_that_mixture_meV_per_atom": 102}, "structure": {"cell": {"a": 7.287, "b": 7.692, "c": 8.506}, "sites": [["Ca", "4a", 0.0108, 0.1422, 0.1006], ["Sb", "4a", 0.2084, 0.2398, 0.4482], ["As", "4a", 0.0456, 0.4168, 0.7955], ["O", "4a", 0.0394, 0.3475, 0.3071], ["O", "4a", 0.0688, 0.6063, 0.9], ["O", "4a", 0.1173, 0.4487, 0.6069], ["O", "4a", 0.1765, 0.2707, 0.8884], ["O", "4a", 0.1801, 0.8734, 0.6991]], "relaxed_in": "r²SCAN", "before_relaxation": {"source": "a calculated one from the Materials Project", "space_group": "P2_12_12_1", "cell": {"a": 7.359, "b": 7.857, "c": 8.598}, "sites": [["Ca", "4a", 0.0086, 0.1423, 0.1064], ["Sb", "4a", 0.2106, 0.2423, 0.4553], ["As", "4a", 0.042, 0.4173, 0.7978], ["O", "4a", 0.0375, 0.3465, 0.314], ["O", "4a", 0.0626, 0.6058, 0.9046], ["O", "4a", 0.125, 0.4509, 0.6114], ["O", "4a", 0.1706, 0.271, 0.8952], ["O", "4a", 0.1862, 0.876, 0.7063]]}}, "notes_on_the_results": {"notes": ["Through its 6 O, Ca shares edges with 2 Sb, and corners with 4 Ca (Ca–O–Ca 125 to 148°) and 4 As. Through its 5 O, Sb shares edges with 2 Ca, and corners with 2 Sb (Sb–O–Sb 107°) and 4 As. Through its 4 O, As shares corners with 4 Ca and 4 Sb.", "The formation energy is relative to fcc Ca, rhombohedral Sb, black As (not its usual form) and O₂ molecules.", "No moments survive from a start with parallel spins.", "The band gap is indirect, from Γ to the zone-boundary point k = (0, 0.5, 0.5). The least direct gap lies at a point near k = (0, 0.33, 0.25). Here k is in the reciprocal axes of the conventional cell."]}, "run_times": {"relaxation_and_ground_state": ["The learned potential PET-MAD, first guess at the structure, which DFT may not use (32 atoms): 16 s on 4 vCPUs (AMD EPYC).", "r²SCAN single point, 2 runs (32 atoms): 38 s (3×3×3 k-mesh) and 70 s (24 k-points, spin-polarised) on 4 vCPUs (Intel Xeon).", "r²SCAN single point (32 atoms, 96 k-points): 29 s on 16 vCPUs (Intel Xeon).", "r²SCAN relaxation (32 atoms, 24 k-points, 9 steps): 36 s on 16 vCPUs (Intel Xeon).", "r²SCAN single point with band energies, 4 runs (32 atoms, 24 k-points): from 18 s (bands at 10 k-points) to 60 s (bands at 51 k-points) on 16 vCPUs (Intel Xeon), summing to 2.1 min.", "r²SCAN single point with band energies (32 atoms, 24 k-points, bands at 6 k-points): 44 s on 4 vCPUs (Intel Xeon).", "r²SCAN+SOC single point with band energies (32 atoms, 3×3×3 k-mesh, bands at 13 k-points): 51 s on 16 vCPUs (Intel Xeon).", "Together these used 76 vCPU-minutes."]}}